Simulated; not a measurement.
{"material": "Ge/In₀.₁₂₅Ga₀.₈₇₅As on Ge(110)", "family": "junctions between semiconductors of different families", "design": {"substrate": "Ge", "face": "110", "first": "Ge", "second": "In0.125Ga0.875As"}, "junction": "Ge/In₀.₁₂₅Ga₀.₈₇₅As on Ge(110)", "substrate": "Ge", "face": "110", "method": "VASP. Each layer is strained to the substrate's lattice and relaxed in r²SCAN+rVV10. Its band edges are HSE06's, plus the shift that spin–orbit coupling gives the valence edge in r²SCAN. A superlattice of the two, relaxed in r²SCAN, lines them up. An alloy's conduction edge is the centre of its lowest unfolded valley. Its valence edge comes from the centre of its cell's three top levels, split again by the standard three-band formula, with its parents' calculated splitting under this strain and the cell's own strength of spin–orbit coupling.", "check_against_measurements": {"summary": "Against 14 measured junctions between families, the barrier for holes missed by 0.38 eV on average and by up to 0.75. Ten have germanium or its tin alloy as one side, six of them from one laboratory, and all ten steps came out too large in size. Only two join a III–V to a II–VI, and both came out about 0.2 eV too small. The other two, with silicon and copper chloride, came out 0.6 eV too small, and silicon-rich layers were left out of these rules after that was seen. Ten were measured on (001), where the offset depends on the interface's make-up, and all were calculated on (110). Barriers for electrons missed by 0.34 on average, their changes were no better than predicting none, and the gaps weren't scored.", "properties": {"barrier for holes": {"bar": "missed, with values 0.38 eV off on average against a bar of 0.34, though its error in a change is 0.17 where predicting no change has 0.49", "least_change_taken_as_resolved": "0.65 eV"}}, "failed": {"barrier for electrons": "an error in a change of 0.34 eV, against a bar of 0.17 and 0.33 for predicting no change"}}, "limits": "The atoms are at rest and the interfaces abrupt. Each layer is taken as coherent and uniform, whether or not it could be grown so. This method's gaps are mostly too small, by up to about 0.3 eV in cubic III–V compounds, 0.5 in cubic II–VI ones and 0.9 in ZnO, so it can close a narrow gap that is really open. Real interfaces between families mix and dope each other, which is left out. Against the centre of the top levels in cells of 256 atoms, in r²SCAN without spin–orbit coupling, an alloy's valence edge was mostly within 0.04 eV, but up to 0.12 too low in alloys of very unlike anions, whose highest, partly localised level lay up to 0.18 above it. The small cell also mixes the valleys, so the conduction edge can lie 0.3 eV above the cell's lowest level, and is then uncertain by about 0.1.", "definition": "A barrier is the step in energy that a carrier meets in passing from the first layer into the second, as the mean of the superlattice's two interfaces. For electrons it is the second layer's conduction edge less the first's, and for holes the first layer's valence edge less the second's.", "barriers_eV": {"HSE06": {"electrons": -0.104, "holes": 0.501}, "HSE06 with spin–orbit coupling": {"electrons": -0.104, "holes": 0.498}}, "alignment_as_calculated": "of type II, with electrons in the second layer and holes in the first, whose edges lie 0.61 eV apart (within the method's error of touching), though its smaller barrier is near enough to zero for the method's error to change the type", "first_layer": {"material": "Ge", "cell": "four atoms", "unstrained_a_by_Vegards_law_A": 5.65, "mean_strain_in_plane_percent": 0.0, "strain_along_growth_axis_percent": -0.0, "mean_tensile_stress_in_plane_GPa": -0.1, "mean_bond_lengths_A": {"Ge–Ge": 2.447}, "band_gap_eV": {"HSE06": 0.812, "HSE06 with spin–orbit coupling": 0.716}, "HSE06_valleys_above_conduction_edge_eV": {"L": [-0.0, -0.0, 0.0, 0.0], "Γ": [0.09], "Δ": [0.24, 0.24, 0.24], "X": [0.44, 0.44, 0.44]}, "r2SCAN_splitting_of_top_two_valence_bands_eV": 0.0, "structure_before_relaxing": {"cell_A": [[3.995, 0.0, 0.0], [0.0, 5.65, 0.0], [0.0, 0.0, 3.995]], "symbols": ["Ge", "Ge", "Ge", "Ge"], "positions_A": [[0.0, 0.0, 0.999], [0.0, 1.412, 2.996], [1.998, 2.825, 2.996], [1.998, 4.238, 0.999]]}, "structure_after_relaxing": {"cell_A": [[3.995, 0.0, 0.0], [0.0, 5.65, 0.0], [0.0, 0.0, 3.995]], "symbols": ["Ge", "Ge", "Ge", "Ge"], "positions_A": [[0.0, 0.0, 0.999], [0.0, 1.412, 2.996], [1.998, 2.825, 2.996], [1.998, 4.238, 0.999]]}}, "second_layer": {"material": "In0.125Ga0.875As", "cell": "one special quasirandom structure of 32 atoms", "unstrained_a_by_Vegards_law_A": 5.705, "mean_strain_in_plane_percent": -0.96, "strain_along_growth_axis_percent": 0.6, "mean_tensile_stress_in_plane_GPa": -1.6, "mean_bond_lengths_A": {"Ga–As": 2.444, "In–As": 2.575}, "band_gap_eV": {"HSE06": 1.209, "HSE06 with spin–orbit coupling": 1.11}, "HSE06_valleys_above_conduction_edge_eV": {"Γ": [0.0], "L": [0.54, 0.55, 0.38, 0.38], "Δ": [0.77, 0.77, 0.66], "X": [0.79, 0.79, 0.66]}, "splitting_of_top_two_valence_bands_from_its_parents_under_this_strain_eV": 0.069, "small_cells_own_highest_level_above_the_valence_edge_eV": -0.001, "structure_before_relaxing": {"cell_A": [[7.99, 0.0, 0.0], [0.0, 11.3, 0.0], [0.0, 0.0, 8.115]], "symbols": ["In", "As", "Ga", "As", "Ga", "As", "In", "As", "Ga", "As", "Ga", "As", "Ga", "As", "Ga", "As", "Ga", "As", "Ga", "As", "Ga", "As", "Ga", "As", "Ga", "As", "Ga", "As", "Ga", "As", "Ga", "As"], "positions_A": [[0.0, 0.0, 1.014], [0.0, 1.412, 3.043], [1.998, 2.825, 3.043], [1.998, 4.238, 1.014], [0.0, 0.0, 5.072], [0.0, 1.412, 7.101], [1.998, 2.825, 7.101], [1.998, 4.238, 5.072], [0.0, 5.65, 1.014], [0.0, 7.062, 3.043], [1.998, 8.475, 3.043], [1.998, 9.888, 1.014], [0.0, 5.65, 5.072], [0.0, 7.062, 7.101], [1.998, 8.475, 7.101], [1.998, 9.888, 5.072], [3.995, 0.0, 1.014], [3.995, 1.412, 3.043], [5.993, 2.825, 3.043], [5.993, 4.238, 1.014], [3.995, 0.0, 5.072], [3.995, 1.412, 7.101], [5.993, 2.825, 7.101], [5.993, 4.238, 5.072], [3.995, 5.65, 1.014], [3.995, 7.062, 3.043], [5.993, 8.475, 3.043], [5.993, 9.888, 1.014], [3.995, 5.65, 5.072], [3.995, 7.062, 7.101], [5.993, 8.475, 7.101], [5.993, 9.888, 5.072]]}, "structure_after_relaxing": {"cell_A": [[7.99, 0.0, 0.0], [0.0, 11.3, 0.0], [0.0, 0.0, 8.117]], "symbols": ["In", "As", "Ga", "As", "Ga", "As", "In", "As", "Ga", "As", "Ga", "As", "Ga", "As", "Ga", "As", "Ga", "As", "Ga", "As", "Ga", "As", "Ga", "As", "Ga", "As", "Ga", "As", "Ga", "As", "Ga", "As"], "positions_A": [[-0.012, -0.007, 1.033], [0.003, 1.493, 3.137], [2.017, 2.86, 3.064], [1.998, 4.314, 1.11], [-0.014, -0.017, 5.052], [-0.09, 1.407, 7.004], [2.02, 2.86, 7.09], [2.007, 4.339, 4.983], [-0.017, 5.679, 1.031], [-0.013, 7.08, 3.044], [2.012, 8.457, 3.059], [2.085, 9.798, 1.015], [-0.021, 5.682, 5.057], [-0.0, 7.054, 7.102], [2.011, 8.456, 7.085], [1.997, 9.879, 5.071], [4.011, -0.027, 1.033], [3.996, 1.405, 3.044], [5.976, 2.856, 3.06], [5.992, 4.231, 1.013], [4.009, -0.02, 5.057], [4.084, 1.318, 7.106], [5.971, 2.849, 7.085], [5.975, 4.256, 5.074], [4.012, 5.678, 1.032], [4.01, 7.058, 3.057], [5.98, 8.459, 3.057], [5.908, 9.775, 1.022], [4.01, 5.684, 5.058], [3.995, 7.033, 7.09], [5.98, 8.452, 7.082], [5.994, 9.857, 5.057]]}}, "superlattice_before_relaxing": {"cell_A": [[7.99, 0.0, 0.0], [0.0, 11.3, 0.0], [0.0, 0.0, 32.214]], "symbols": ["Ge", "Ge", "Ge", "Ge", "Ge", "Ge", "Ge", "Ge", "Ge", "Ge", "Ge", "Ge", "Ge", "Ge", "Ge", "Ge", "Ge", "Ge", "Ge", "Ge", "Ge", "Ge", "Ge", "Ge", "Ge", "Ge", "Ge", "Ge", "Ge", "Ge", "Ge", "Ge", "Ge", "Ge", "Ge", "Ge", "Ge", "Ge", "Ge", "Ge", "Ge", "Ge", "Ge", "Ge", "Ge", "Ge", "Ge", "Ge", "Ge", "Ge", "Ge", "Ge", "Ge", "Ge", "Ge", "Ge", "Ge", "Ge", "Ge", "Ge", "Ge", "Ge", "Ge", "Ge", "In", "As", "Ga", "As", "Ga", "As", "In", "As", "Ga", "As", "Ga", "As", "Ga", "As", "Ga", "As", "Ga", "As", "Ga", "As", "Ga", "As", "Ga", "As", "Ga", "As", "Ga", "As", "Ga", "As", "Ga", "As", "In", "As", "Ga", "As", "Ga", "As", "In", "As", "Ga", "As", "Ga", "As", "Ga", "As", "Ga", "As", "Ga", "As", "Ga", "As", "Ga", "As", "Ga", "As", "Ga", "As", "Ga", "As", "Ga", "As", "Ga", "As"], "positions_A": [[7.99, 0.0, 0.999], [7.99, 1.412, 2.996], [1.998, 2.825, 2.996], [1.998, 4.238, 0.999], [7.99, 0.0, 4.994], [7.99, 1.412, 6.992], [1.998, 2.825, 6.992], [1.998, 4.238, 4.994], [7.99, 0.0, 8.989], [7.99, 1.412, 10.987], [1.998, 2.825, 10.987], [1.998, 4.238, 8.989], [7.99, 0.0, 12.984], [7.99, 1.412, 14.982], [1.998, 2.825, 14.982], [1.998, 4.238, 12.984], [7.99, 5.65, 0.999], [7.99, 7.062, 2.996], [1.998, 8.475, 2.996], [1.998, 9.888, 0.999], [7.99, 5.65, 4.994], [7.99, 7.062, 6.992], [1.998, 8.475, 6.992], [1.998, 9.888, 4.994], [7.99, 5.65, 8.989], [7.99, 7.062, 10.987], [1.998, 8.475, 10.987], [1.998, 9.888, 8.989], [7.99, 5.65, 12.984], [7.99, 7.062, 14.982], [1.998, 8.475, 14.982], [1.998, 9.888, 12.984], [3.995, 0.0, 0.999], [3.995, 1.412, 2.996], [5.993, 2.825, 2.996], [5.993, 4.238, 0.999], [3.995, 0.0, 4.994], [3.995, 1.412, 6.992], [5.993, 2.825, 6.992], [5.993, 4.238, 4.994], [3.995, 0.0, 8.989], [3.995, 1.412, 10.987], [5.993, 2.825, 10.987], [5.993, 4.238, 8.989], [3.995, 0.0, 12.984], [3.995, 1.412, 14.982], [5.993, 2.825, 14.982], [5.993, 4.238, 12.984], [3.995, 5.65, 0.999], [3.995, 7.062, 2.996], [5.993, 8.475, 2.996], [5.993, 9.888, 0.999], [3.995, 5.65, 4.994], [3.995, 7.062, 6.992], [5.993, 8.475, 6.992], [5.993, 9.888, 4.994], [3.995, 5.65, 8.989], [3.995, 7.062, 10.987], [5.993, 8.475, 10.987], [5.993, 9.888, 8.989], [3.995, 5.65, 12.984], [3.995, 7.062, 14.982], [5.993, 8.475, 14.982], [5.993, 9.888, 12.984], [7.978, 11.293, 17.014], [0.003, 1.493, 19.118], [2.017, 2.86, 19.044], [1.998, 4.314, 17.09], [7.976, 11.283, 21.032], [7.9, 1.407, 22.985], [2.02, 2.86, 23.071], [2.007, 4.339, 20.964], [7.973, 5.679, 17.012], [7.977, 7.08, 19.025], [2.012, 8.457, 19.04], [2.085, 9.798, 16.995], [7.97, 5.682, 21.038], [7.99, 7.054, 23.082], [2.011, 8.456, 23.066], [1.997, 9.879, 21.052], [4.011, 11.273, 17.014], [3.996, 1.405, 19.025], [5.976, 2.856, 19.041], [5.992, 4.231, 16.994], [4.009, 11.28, 21.038], [4.084, 1.318, 23.087], [5.971, 2.849, 23.065], [5.975, 4.256, 21.054], [4.012, 5.678, 17.013], [4.01, 7.058, 19.038], [5.98, 8.459, 19.038], [5.908, 9.775, 17.003], [4.01, 5.684, 21.039], [3.995, 7.033, 23.071], [5.98, 8.452, 23.063], [5.994, 9.857, 21.037], [7.978, 11.293, 25.13], [0.003, 1.493, 27.235], [2.017, 2.86, 27.161], [1.998, 4.314, 25.207], [7.976, 11.283, 29.149], [7.9, 1.407, 31.101], [2.02, 2.86, 31.188], [2.007, 4.339, 29.081], [7.973, 5.679, 25.129], [7.977, 7.08, 27.141], [2.012, 8.457, 27.156], [2.085, 9.798, 25.112], [7.97, 5.682, 29.154], [7.99, 7.054, 31.199], [2.011, 8.456, 31.183], [1.997, 9.879, 29.168], [4.011, 11.273, 25.131], [3.996, 1.405, 27.142], [5.976, 2.856, 27.158], [5.992, 4.231, 25.111], [4.009, 11.28, 29.155], [4.084, 1.318, 31.203], [5.971, 2.849, 31.182], [5.975, 4.256, 29.171], [4.012, 5.678, 25.129], [4.01, 7.058, 27.155], [5.98, 8.459, 27.154], [5.908, 9.775, 25.119], [4.01, 5.684, 29.156], [3.995, 7.033, 31.188], [5.98, 8.452, 31.18], [5.994, 9.857, 29.154]]}, "superlattice_after_relaxing": {"cell_A": [[7.99, 0.0, 0.0], [0.0, 11.3, 0.0], [0.0, 0.0, 32.214]], "symbols": ["Ge", "Ge", "Ge", "Ge", "Ge", "Ge", "Ge", "Ge", "Ge", "Ge", "Ge", "Ge", "Ge", "Ge", "Ge", "Ge", "Ge", "Ge", "Ge", "Ge", "Ge", "Ge", "Ge", "Ge", "Ge", "Ge", "Ge", "Ge", "Ge", "Ge", "Ge", "Ge", "Ge", "Ge", "Ge", "Ge", "Ge", "Ge", "Ge", "Ge", "Ge", "Ge", "Ge", "Ge", "Ge", "Ge", "Ge", "Ge", "Ge", "Ge", "Ge", "Ge", "Ge", "Ge", "Ge", "Ge", "Ge", "Ge", "Ge", "Ge", "Ge", "Ge", "Ge", "Ge", "In", "As", "Ga", "As", "Ga", "As", "In", "As", "Ga", "As", "Ga", "As", "Ga", "As", "Ga", "As", "Ga", "As", "Ga", "As", "Ga", "As", "Ga", "As", "Ga", "As", "Ga", "As", "Ga", "As", "Ga", "As", "In", "As", "Ga", "As", "Ga", "As", "In", "As", "Ga", "As", "Ga", "As", "Ga", "As", "Ga", "As", "Ga", "As", "Ga", "As", "Ga", "As", "Ga", "As", "Ga", "As", "Ga", "As", "Ga", "As", "Ga", "As"], "positions_A": [[7.975, -0.001, 1.038], [7.99, 1.506, 2.974], [1.999, 2.922, 3.024], [1.998, 4.352, 1.059], [7.994, 0.094, 4.976], [7.992, 1.504, 6.974], [1.999, 2.914, 7.018], [1.999, 4.315, 5.024], [7.99, 0.086, 8.962], [7.99, 1.489, 10.956], [1.996, 2.905, 11.0], [1.999, 4.327, 9.009], [7.99, 0.094, 12.957], [7.992, 1.53, 14.915], [2.019, 2.886, 14.935], [2.007, 4.345, 12.979], [7.969, 5.71, 1.02], [7.981, 7.164, 2.992], [1.998, 8.566, 2.986], [1.996, 9.911, 0.944], [7.993, 5.729, 4.981], [7.99, 7.147, 6.982], [1.998, 8.561, 6.992], [1.998, 9.973, 4.99], [7.99, 5.739, 8.989], [7.989, 7.15, 10.99], [1.994, 8.569, 11.003], [1.996, 9.974, 8.994], [7.99, 5.745, 12.993], [7.989, 7.086, 15.039], [2.013, 8.476, 14.968], [1.998, 9.977, 13.015], [4.012, -0.002, 1.014], [3.996, 1.503, 2.964], [5.992, 2.92, 2.983], [5.991, 4.265, 0.941], [3.992, 0.093, 4.976], [3.994, 1.5, 6.985], [5.992, 2.914, 6.995], [5.992, 4.319, 4.992], [3.996, 0.085, 8.984], [3.995, 1.493, 10.988], [5.995, 2.905, 10.999], [5.992, 4.324, 8.999], [3.996, 0.092, 12.998], [3.994, 1.442, 15.035], [5.972, 2.885, 14.956], [5.983, 4.342, 12.987], [4.016, 5.711, 1.027], [4.005, 7.164, 2.995], [5.993, 8.57, 3.026], [5.995, 9.878, 0.976], [3.994, 5.73, 4.981], [3.996, 7.147, 6.978], [5.993, 8.563, 6.999], [5.993, 9.988, 5.009], [3.996, 5.741, 8.982], [3.996, 7.165, 10.97], [5.996, 8.569, 11.003], [5.994, 9.974, 8.998], [3.996, 5.751, 12.953], [3.996, 7.054, 15.007], [5.977, 8.477, 14.961], [5.992, 9.977, 13.011], [7.993, 11.302, 16.974], [0.0, 1.397, 19.151], [2.013, 2.757, 19.015], [1.996, 4.186, 17.013], [7.973, 11.188, 21.058], [7.899, 1.316, 23.008], [2.019, 2.775, 23.038], [2.005, 4.26, 20.925], [7.99, 5.623, 16.993], [7.982, 6.983, 19.036], [2.012, 8.362, 19.056], [2.081, 9.766, 17.047], [7.968, 5.602, 21.051], [7.991, 6.969, 23.092], [2.01, 8.371, 23.069], [1.997, 9.792, 21.059], [3.992, 11.279, 16.995], [3.995, 1.316, 19.061], [5.976, 2.758, 19.062], [5.993, 4.188, 17.046], [4.01, 11.188, 21.058], [4.084, 1.234, 23.093], [5.973, 2.761, 23.065], [5.975, 4.176, 21.061], [3.995, 5.619, 16.985], [4.003, 6.959, 19.042], [5.978, 8.367, 19.024], [5.908, 9.777, 17.03], [4.009, 5.603, 21.052], [3.992, 6.947, 23.085], [5.979, 8.364, 23.062], [5.991, 9.76, 21.032], [7.979, 11.214, 25.166], [0.003, 1.418, 27.275], [2.019, 2.78, 27.147], [1.996, 4.22, 25.184], [7.977, 11.186, 29.177], [7.905, 1.278, 31.181], [1.998, 2.808, 31.227], [2.006, 4.239, 29.077], [7.973, 5.589, 25.128], [7.978, 6.99, 27.135], [2.014, 8.365, 27.138], [2.084, 9.715, 25.107], [7.973, 5.585, 29.14], [7.991, 7.021, 31.149], [1.995, 8.461, 31.194], [1.999, 9.793, 29.13], [4.01, 11.188, 25.133], [3.998, 1.327, 27.133], [5.976, 2.778, 27.146], [5.992, 4.144, 25.103], [4.011, 11.185, 29.127], [4.082, 1.279, 31.143], [5.993, 2.791, 31.203], [5.983, 4.159, 29.163], [4.01, 5.585, 25.135], [4.01, 6.961, 27.163], [5.979, 8.366, 27.136], [5.909, 9.692, 25.112], [4.011, 5.59, 29.175], [3.995, 7.034, 31.167], [5.996, 8.458, 31.203], [5.994, 9.769, 29.123]]}, "run_times": ["r²SCAN+rVV10 relaxation of a strained layer in VASP, 2 runs (4 to 32 atoms): 65 to 1,338 s each on 16 vCPUs (Intel Xeon).", "r²SCAN and HSE06 levels of a strained layer in VASP, 2 runs (4 to 32 atoms): 246 to 1,395 s each on 16 vCPUs (Intel Xeon).", "r²SCAN levels of a strained layer, without and with spin–orbit coupling, in VASP, 2 runs (4 to 32 atoms): 62 to 514 s each on 16 vCPUs (AMD EPYC, Intel Xeon).", "r²SCAN relaxation of the superlattice in VASP (128 atoms): 3,063 s on 60 vCPUs (AMD EPYC)."]}